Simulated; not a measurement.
{"film": "amorphous As₂Se₃", "gas": "H₂O", "method": "Plane-wave PAW DFT in VASP 6.6.1, at Γ, in fixed periodic cells with one neutral molecule or atom of the gas. The learned potential PET-MAD-S 1.6, with D3, proposed the sites and paths, and chose the optimiser's steps. Any structure here was then relaxed on r²SCAN+rVV10's own forces, with a cutoff of 400 eV and VASP's standard PAW datasets for most non-metals. Those settings also gave the vibrations, and leave multiple bonds such as N₂'s about 1% too long. Energies are single points at those structures, with more accurate datasets and a cutoff of 600 eV, in r²SCAN+rVV10, rev-vdW-DF2, PBE0-D3(BJ) and r²SCAN. The last lacks long-range dispersion, and any of them may prefer another site or path than the first's. Spin is assumed to be absent. Energies have no zero-point or thermal term, unless they say so.", "cells": "The film is modelled by 6 periodic cells, with no surface, which were chosen from 10 for a low energy and a wide gap. First a learned NEP potential quenched them from the melt at a median of about 0.5 K/ps under 0.3 GPa, and the learned PET-MAD-S 1.6 annealed those. r²SCAN, in an earlier build of our DFT code, then aged each by keeping whichever of over 100 local disturbances lowered it, and r²SCAN+rVV10 relaxed it to zero stress. This case tried 5 of them, with their atoms relaxed again in VASP.", "check_against_measurements": "This case has no verdict of its own. r²SCAN+rVV10's medians, with zero-point energy, were compared with measurements by marks that were set beforehand. For He, Ne, H₂, O₂, Ar and N₂ in plain, melt-quenched amorphous SiO₂ they're 0.07 eV from silica glass's heats of solution on average, and five bind too strongly. That passes the mark of 0.1 eV, but is 64% of their mean size, so it shows little more than that they're small. SiO₂ of ordinary density that was built by bond switching does the same.", "known_errors": "These are in r²SCAN+rVV10, with percentages of the values' mean size. A case's cells scatter by 0.12 eV (33%) on average, as a standard deviation, so a median of five is itself rough. In cells of 22 films, nearly all of light elements, eight k-points, relaxing at the final settings, or single points in a second code (our DFT code) each moved the value by at most 0.006 eV (under 2%) on average, as did eight copies of the cell with one molecule, in the learned potential. A harder search from another seed found a site more than 0.05 eV lower in 1 of 30 cells, by 0.38 eV (57% of that one).", "film_alone": {"atoms_in_a_cell": {"As": 42, "Se": 63}, "density_g_per_cm3": 4.41, "median_gap_at_Γ_eV": {"r²SCAN+rVV10": 1.4, "rev-vdW-DF2": 1.16, "PBE0-D3(BJ)": 2.58, "r²SCAN": 1.42}}, "definitions": "A cell's energy of solution is that of moving one molecule or atom from the vacuum to the lowest site found in that cell, and is negative where it binds. The gas has to stay whole, with no new covalent bond, though it may bind to a metal's ion, and H₂O, NH₃, HF and H₂ to any cation. The potential relaxed it from dozens of starts in each cell, and r²SCAN+rVV10 from the lowest few of those. A real film also has rare sites that cells so small lack, which could hold the first of a gas more tightly. The gas's vibrations are harmonic, with the film held. One whose force constant is negative or under 0.05 eV/Å² is listed as soft, and is raised to that wherever it's used. The film's strain energy is that of its atoms as they stand, with the gas taken away, minus the relaxed film's. Two of the film's atoms count as bonded up to 0.33 Å beyond their covalent radii's sum, but not a metal to a metal, Si or Ge, nor two cations that only share an edge. A bond is listed as broken or made only if their distance also changes by more than 0.5 Å.", "cells_with_a_value": 5, "free_gas_in_r²SCAN+rVV10": {"bonds_Å": [0.964, 0.965], "wavenumbers_per_cm": [1610, 3790, 3910]}, "median_energy_of_solution_eV": {"r²SCAN+rVV10": -0.6, "rev-vdW-DF2": -0.55, "PBE0-D3(BJ)": -0.56, "r²SCAN": -0.39}, "methods_with_dispersion_agree": {"on_the_sign": true, "spread_eV": 0.05, "as_a_percent_of_r²SCAN+rVV10's": 8}, "r²SCAN+rVV10's_median_with_the_gas's_zero-point_energy_eV": -0.53, "by_cell": {"cell 1": {"energy_above_the_free_gas_eV": {"r²SCAN+rVV10": -0.53, "rev-vdW-DF2": -0.54, "PBE0-D3(BJ)": -0.55, "r²SCAN": -0.32}, "r²SCAN+rVV10": {"zero-point_energy_above_the_free_gas's_eV": 0.07, "gas's_wavenumbers_per_cm": [60, 140, 200, 410, 440, 480, 1600, 3500, 3560], "gas's_bonds_Å": [0.978, 0.979], "nearest_contacts_Å": "H···Se 2.37, H···Se 2.45, O···As 2.78, H···Se 3.04, H···As 3.21, O···Se 3.34", "gas's_Bader_charge": -0.07, "from_its_centre_to_the_untouched_film's_nearest_atom_Å": 1.5, "film's_largest_move_Å": "Se 1.95", "film's_strain_energy_eV": 0.16, "part_of_that_which_stays_once_the_film_is_relaxed_without_the_gas_eV": 0.04, "film's_bonds_changed": "none", "gas's_atoms_from_its_centre_Å": "O -0.02 -0.01 0.06; H 0.87 -0.10 -0.34; H -0.61 0.18 -0.69", "film's_atoms_within_4_Å_of_that_centre": "As -1.68 -0.65 2.20; Se 2.87 -0.20 -1.60; Se 0.32 -2.39 -2.26; Se -2.16 0.17 -2.60; Se -0.43 1.19 3.16; As 1.93 1.00 2.67; As 1.02 3.35 0.31; As 0.60 -3.41 1.43; As -3.67 -0.78 -0.45; Se 2.73 -2.18 1.77; Se -0.60 3.65 -1.46"}}, "cell 2": {"energy_above_the_free_gas_eV": {"r²SCAN+rVV10": -0.51, "rev-vdW-DF2": -0.47, "PBE0-D3(BJ)": -0.51, "r²SCAN": -0.32}, "r²SCAN+rVV10": {"zero-point_energy_above_the_free_gas's_eV": 0.06, "gas's_wavenumbers_per_cm": [50, 120, 190, 320, 410, 470, 1590, 3570, 3650], "gas's_bonds_Å": [0.975, 0.977], "nearest_contacts_Å": "H···Se 2.44, H···Se 2.56, O···Se 2.87, H···As 3.10, H···Se 3.14, O···As 3.21", "gas's_Bader_charge": -0.06, "from_its_centre_to_the_untouched_film's_nearest_atom_Å": 2.62, "film's_largest_move_Å": "Se 0.37", "film's_strain_energy_eV": 0.09, "film's_bonds_changed": "none", "gas's_atoms_from_its_centre_Å": "O -0.02 0.05 -0.04; H 0.53 0.17 0.75; H -0.24 -0.91 -0.04", "film's_atoms_within_4_Å_of_that_centre": "Se -0.67 0.52 -2.80; As 1.69 0.17 -2.76; Se 1.35 -0.54 2.94; Se -0.68 -3.36 0.52; Se 0.28 3.19 1.56; As -2.25 0.18 2.83; As 3.43 1.23 0.49; Se -3.16 1.85 1.37; As -1.78 3.37 -1.18"}}, "cell 3": {"energy_above_the_free_gas_eV": {"r²SCAN+rVV10": -0.6, "rev-vdW-DF2": -0.55, "PBE0-D3(BJ)": -0.56, "r²SCAN": -0.39}, "r²SCAN+rVV10": {"zero-point_energy_above_the_free_gas's_eV": 0.06, "gas's_wavenumbers_per_cm": [90, 130, 160, 260, 420, 540, 1550, 3500, 3700], "gas's_bonds_Å": [0.973, 0.98], "nearest_contacts_Å": "H···Se 2.38, O···As 2.79, H···Se 2.85, H···Se 2.92, O···As 3.04, H···Se 3.14", "gas's_Bader_charge": -0.03, "from_its_centre_to_the_untouched_film's_nearest_atom_Å": 2.77, "film's_largest_move_Å": "Se 0.38", "film's_strain_energy_eV": 0.07, "film's_bonds_changed": "none", "gas's_atoms_from_its_centre_Å": "O -0.03 0.02 0.05; H 0.55 -0.76 -0.01; H -0.07 0.39 -0.85", "film's_atoms_within_4_Å_of_that_centre": "As -2.37 -1.48 0.25; As 0.72 1.81 2.40; Se -0.56 3.07 0.72; Se 1.77 -2.81 -0.02; Se -3.30 0.69 0.81; Se 1.80 -0.30 -2.98; Se -2.34 -1.50 -2.24; Se -1.75 2.17 -2.30; As 2.74 2.86 -0.49"}}, "cell 4": {"energy_above_the_free_gas_eV": {"r²SCAN+rVV10": -0.65, "rev-vdW-DF2": -0.6, "PBE0-D3(BJ)": -0.6, "r²SCAN": -0.48}, "r²SCAN+rVV10": {"zero-point_energy_above_the_free_gas's_eV": 0.06, "gas's_wavenumbers_per_cm": [60, 120, 160, 270, 390, 410, 1600, 3600, 3680], "gas's_bonds_Å": [0.974, 0.975], "nearest_contacts_Å": "H···Se 2.57, H···Se 2.63, O···As 2.82, O···Se 3.16, O···Se 3.27, H···As 3.50", "gas's_Bader_charge": -0.04, "from_its_centre_to_the_untouched_film's_nearest_atom_Å": 3.11, "film's_largest_move_Å": "Se 0.51", "film's_strain_energy_eV": 0.05, "film's_bonds_changed": "none", "gas's_atoms_from_its_centre_Å": "O -0.05 0.00 -0.04; H 0.81 0.44 -0.17; H 0.03 -0.46 0.81", "film's_atoms_within_4_Å_of_that_centre": "As -2.80 0.58 -0.32; Se -1.64 2.07 -1.84; Se -2.56 -1.54 -1.47; Se 3.19 1.28 0.28; Se 0.32 -0.87 3.39; As 0.62 3.80 0.79"}}, "cell 5": {"energy_above_the_free_gas_eV": {"r²SCAN+rVV10": -0.61, "rev-vdW-DF2": -0.56, "PBE0-D3(BJ)": -0.58, "r²SCAN": -0.42}, "r²SCAN+rVV10": {"zero-point_energy_above_the_free_gas's_eV": 0.06, "gas's_wavenumbers_per_cm": [80, 100, 150, 290, 370, 460, 1590, 3560, 3730], "gas's_bonds_Å": [0.972, 0.977], "nearest_contacts_Å": "H···Se 2.50, O···As 2.94, H···Se 3.06, O···As 3.07, H···As 3.08, H···As 3.23", "gas's_Bader_charge": -0.04, "from_its_centre_to_the_untouched_film's_nearest_atom_Å": 3.02, "film's_largest_move_Å": "Se 0.59", "film's_strain_energy_eV": 0.06, "film's_bonds_changed": "none", "gas's_atoms_from_its_centre_Å": "O -0.03 0.06 -0.01; H 0.91 -0.20 -0.04; H -0.50 -0.75 0.26", "film's_atoms_within_4_Å_of_that_centre": "As -1.40 2.46 0.98; As -1.35 0.83 -2.67; Se -0.79 -3.13 0.98; As 2.13 1.88 1.87; Se 0.78 3.40 0.56; Se -2.52 2.32 -1.16; As 0.68 -3.50 -0.96; Se 1.94 0.14 -3.17; Se 2.60 -2.73 0.25; Se -3.33 -1.27 -1.40; Se 3.57 1.79 -0.06"}}}, "run_times": ["r²SCAN+rVV10 relaxation and vibrations of the free gas, in VASP (3 atoms): 507 s on 16 vCPUs (Intel Xeon).", "single points in r²SCAN+rVV10, then rev-vdW-DF2, then r²SCAN, then PBE0-D3(BJ), in VASP, 16 runs (3 to 108 atoms): 158 to 10,406 s each on 16 vCPUs (AMD EPYC, Intel Xeon).", "r²SCAN+rVV10 relaxation of the film alone, in VASP, 15 runs (105 atoms): 511 to 2,890 s each on 16 vCPUs (AMD EPYC, Intel Xeon).", "the search for sites and paths with the learned potential PET-MAD-S 1.6, 5 runs (108 atoms): 5,114 to 7,394 s each on 16 vCPUs (AMD EPYC, Intel Xeon).", "r²SCAN+rVV10 relaxation of the gas at a site, in VASP, 20 runs (108 atoms): 477 to 1,761 s each on 16 vCPUs (AMD EPYC, Intel Xeon).", "r²SCAN+rVV10 search for the saddle at a top, in VASP, 53 runs (108 atoms): 788 to 20,459 s each on 16 vCPUs (AMD EPYC, Intel Xeon).", "r²SCAN+rVV10 relaxations from both sides of the highest top, in VASP, 5 runs (108 atoms): 2,871 to 5,738 s each on 16 vCPUs (AMD EPYC, Intel Xeon).", "single points in r²SCAN+rVV10, in VASP, 10 runs (105 atoms): 711 to 1,558 s each on 16 vCPUs (AMD EPYC, Intel Xeon).", "r²SCAN+rVV10 vibrations of the gas in the held film, in VASP, 10 runs (108 atoms): 1,939 to 4,716 s each on 16 vCPUs (AMD EPYC, Intel Xeon)."]}